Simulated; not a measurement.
{"formula": "Nb2VRu5", "space_group": "Pbam", "property": "electric field gradients and quadrupole couplings", "method": {"name": "r²SCAN", "program": "dft", "known_error": "In our tests on 74 crystals, 83 quadrupole couplings of various elements lay typically 10% from the measured ones, and within 25% four times in five, though small ones can be far off."}, "notes": ["The gradients are for atoms at rest. Vzz is the tensor's principal value of largest size. A coupling is the size of eQVzz/h, for the isotope's tabulated quadrupole moment Q (Stone, IAEA, INDC(NDS)-0833, 2021). A site's number counts its element's sites in the structure's order."], "caution": "Some of these results are doubtful; see the notes after them.", "structure": {"cell": {"a": 5.342, "b": 10.343, "c": 4.228}, "sites": [["Nb", "4g", 0.1521, 0.3583, 0], ["V", "2b", 0, 0, 0.5], ["Ru", "2d", 0, 0.5, 0.5], ["Ru", "4g", 0.171, 0.1052, 0], ["Ru", "4h", 0.1206, 0.7682, 0.5]], "relaxed_in": "r²SCAN", "starting_structure": "a calculated one from the Alexandria database"}, "values": {"sites": {"Nb": {"Vzz_1e21_V_per_m2": -1.82, "asymmetry": 0.33, "Vzz_axis": "at 37° to its shortest bond (to Ru)", "isotope": "93Nb", "quadrupole_coupling_size_MHz": 14.1, "highest_NQR_line_MHz": 2.33}, "V": {"Vzz_1e21_V_per_m2": 3.32, "asymmetry": 0.53, "isotope": "51V", "quadrupole_coupling_size_MHz": 4.18, "highest_NQR_line_MHz": 0.868}, "Ru1": {"Vzz_1e21_V_per_m2": -5.34, "asymmetry": 0.95, "isotope": "101Ru", "quadrupole_coupling_size_MHz": 59.4, "highest_NQR_line_MHz": 15.9}, "Ru2": {"Vzz_1e21_V_per_m2": -4.33, "asymmetry": 0.75, "isotope": "101Ru", "quadrupole_coupling_size_MHz": 48.1, "highest_NQR_line_MHz": 13.3}, "Ru3": {"Vzz_1e21_V_per_m2": -4.58, "asymmetry": 0.59, "isotope": "101Ru", "quadrupole_coupling_size_MHz": 51.0, "highest_NQR_line_MHz": 14.4}}}, "ground_state": {"method": "r²SCAN", "program": "dft", "energy_above_hull_meV_per_atom": 0, "magnetic_order": "none"}, "notes_on_the_results": {"notes": ["At Nb, a coarser mesh of k-points changes the gradient by 6%.", "By Löwdin's projections, Nb's d orbitals hold 4.15 electrons, and dxy + dx²−y² − (dxz + dyz)/2 − dz² is −0.05, with z along the axis of Vzz. These counts move charge from anions to cations, so they compare only between sites with like neighbours, and to about 0.03 electron. A positive imbalance makes Vzz more positive, but uneven p orbitals, which aren't counted, often outweigh it.", "At V, Ru1, Ru2 and Ru3, a coarser mesh of k-points may change the gradient by up to a quarter, or by 0.04 × 10²¹ V/m² where it is small.", "Where the asymmetry is near 1, Vzz's sign and axis say little."]}, "run_times": {"this_property": ["r²SCAN single point with electric field gradients, 2 runs (16 atoms): 14 s (378 k-points) and 26 s (792 k-points) on 16 vCPUs (AMD EPYC).", "r²SCAN single point (16 atoms, 378 k-points): 21 s on 16 vCPUs (AMD EPYC).", "Together these used 16 vCPU-minutes."]}}